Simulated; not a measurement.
{"step": "HI* → H* + I*", "covered_by": "I*, 7 in the cell, or 6.3 a nm²", "face": "Mo(321)", "about": "Part of a network of reactions for the thermal atomic layer deposition of Mo on itself. The slab was cut from the crystal at rev-vdW-DF2's lattice (a = 3.149 Å), and is 8.2 Å thick, with its lowest 45% of atoms held. It has narrow (110) terraces, between close-packed steps. In rev-vdW-DF2's tests of this slab with Cl, CO and an adatom, a finer k-mesh than the energies' moved an energy of adsorption by up to 0.02 eV (0.9%), a wider cell (where the site was the same) by 0.010 eV (0.5%), and more held layers by 0.007 eV (0.4%), where the percentages are of those energies' mean size.", "method": "Plane-wave PAW DFT in our DFT code. rev-vdW-DF2 made the structures and vibrations, from starts that learned potentials proposed, and r²SCAN+rVV10, optB88-vdW and RPBE are single points on those structures. optB88-vdW is close kin to rev-vdW-DF2, so their agreement shows little. RPBE has no dispersion, so it binds large fragments too weakly, to the slab and to each other. A star marks what is adsorbed. Energies are electronic, with no zero-point energy unless they say so. PET-MAD ran with D3 dispersion. The slab is Mo66, with its lowest 30 atoms held, in a cell of 1.11 nm² by 25 Å, with a dipole correction. Its k-mesh is 2×2 shifted for structures and 3×3 for energies, which are extrapolated from a Gaussian smearing of 0.2 eV. Each energy had a search for lower electronic states. rev-vdW-DF2's also tested for a magnet, and the other methods have spin only where it found one. In a bond or a structure the slab's atoms are marked (s) and the layer's (l), and z is from the slab's highest atom under the layer alone. Atoms count as bonded within 1.22 times the sum of their covalent radii plus 0.1 Å, and hollows of different stacking aren't told apart. Wavenumbers are with the slab held still, so by the reduced mass the stretch of a bond to one of its atoms is too low, by up to about half where that atom is much the lighter. The layer is held still too, so the stretch of a heavy atom's bond to one of its light atoms can be several times too low. The layer's copies are spectators, and whatever the equation names is added to them. Every structure has that same count, which stay whole on the slab but are arranged anew, and its energy is taken against the layer alone, as its own search arranged it, which needn't be the lowest way. What is added can squeeze the spectators into the rest of a small cell, which can cost more than on a wide face at this coverage. Only a metal atom that is added, bare or in a complex, may bond to spectators, and not if one of its ligands is their like. Any other bond to one counts as another species, and so as another step. Whether such a layer would form, or last at a process's temperature, isn't tested here. Each reactant and product is at its lowest found, in a cell of its own with the whole layer.", "the_layer_alone_in_rev-vdW-DF2": {"copies_by_their_bonds": {"I to 3 Mo": 3, "I to 2 Mo": 3, "I to 5 Mo": 1}}, "search": "The learned potential PET-MAD began 18 scans and 40 guesses with the bonds half made, tried tops in 112 further arrangements of the spectators, and refined the lowest. A further search put DFT's top on the clean face among the spectators. DFT tried only the lowest few paths, and a lower one may exist. Moves between sites, of the spectators too, are taken to be faster than the step.", "known_errors": ["Against 15 barriers of small molecules on Ru, Rh, Ir and NiAl, derived from measurements (three are those of functionals that match molecular beams, one of them RPBE), the mean absolute error was 0.41 eV (46% of the mean size) in rev-vdW-DF2, 0.50 (55%) in r²SCAN+rVV10, 0.35 (39%) in optB88-vdW and 0.16 (18%) in RPBE. On average rev-vdW-DF2 put the 7 from the gas 0.56 eV (77%) too low, the 5 splittings on the surface 0.29 eV (31%) too low and the 3 recombinations 0.28 eV (22%) too high. In rev-vdW-DF2, 29 differences between them of over 0.2 eV (0.87 on average) were 58% off, and 86% had the right sign. So rev-vdW-DF2 missed our pass mark (0.2 eV and 25%, with differences under 50% off and 85% right in sign). RPBE met it. Trends between faces are barely tested. No measured case had a halogen, a precursor or a large ligand, or was on Mo or a silicide.", "That check is of clean faces. Among spectators only two values were checked, water's binding among O on Ru and CO's barrier to burning among O on Rh (with 0.44 of a layer, against the measured 0.5), and the mean absolute error was 0.18 eV (20% of the mean size) in rev-vdW-DF2, 0.33 (37%) in r²SCAN+rVV10, 0.18 (21%) in optB88-vdW and 0.27 (30%) in RPBE. These are too few for a pass.", "A lower arrangement may exist. A fragment that is no step's reactant has seldom had such a start.", "Of 161 random states and tops on covered faces, a search twice as long from another seed found one lower by over 0.1 eV for 29 (18%), by 1.12 eV at most, and only a higher one for 25. It found one for 1 of the 2 that had none.", "In 14 random cases with no spin in the narrower cells, VASP's r²SCAN+rVV10 gave the saddles' heights over their two ends within 0.008 eV of this program's on average (1.0% of their mean size), and 0.04 eV at worst."], "outcome": "The top is a saddle that was converged on DFT's forces, with a negative curvature along its mode. DFT relaxations from its two sides gave the structures before and after it. Those could stop at 0.05 eV/Å, so either may be a shelf and no true minimum.", "top_above_the_reactants_eV": {"covered": {"rev-vdW-DF2": 0.07, "r²SCAN+rVV10": 0.09, "optB88-vdW": 0.1, "RPBE": 0.13, "range": "0.06 eV, of values near zero (0.03 eV without RPBE)"}, "clean": {"rev-vdW-DF2": 0.11, "r²SCAN+rVV10": 0.11, "optB88-vdW": 0.11, "RPBE": 0.09}}, "top_above_the_free_molecule_eV": {"covered": {"rev-vdW-DF2": -0.42, "r²SCAN+rVV10": -0.5, "optB88-vdW": -0.42, "RPBE": 0.35, "range": "0.85 eV, 201% of their mean size (0.08 eV without RPBE)", "signs": "differ, but only by RPBE's"}, "clean": {"rev-vdW-DF2": -0.85, "r²SCAN+rVV10": -0.96, "optB88-vdW": -0.85, "RPBE": -0.33}}, "top_above_the_products_eV": {"covered": {"rev-vdW-DF2": 1.93, "r²SCAN+rVV10": 2.13, "optB88-vdW": 1.92, "RPBE": 1.88, "range": "0.25 eV, 13% of their mean size (0.21 eV without RPBE)"}, "clean": {"rev-vdW-DF2": 2.58, "r²SCAN+rVV10": 2.85, "optB88-vdW": 2.58, "RPBE": 2.55}}, "reaction_energy_eV": {"covered": {"rev-vdW-DF2": -1.86, "r²SCAN+rVV10": -2.04, "optB88-vdW": -1.82, "RPBE": -1.75, "range": "0.29 eV, 16% of their mean size (0.22 eV without RPBE)", "signs": "agree"}, "clean": {"rev-vdW-DF2": -2.47, "r²SCAN+rVV10": -2.75, "optB88-vdW": -2.47, "RPBE": -2.46}}, "rise_of_the_top_from_the_clean_face_eV": {"rev-vdW-DF2": 0.43, "r²SCAN+rVV10": 0.46, "optB88-vdW": 0.43, "RPBE": 0.68, "range": "0.25 eV, 50% of their mean size (0.03 eV without RPBE)", "signs": "agree"}, "rates": {"about": "By transition-state theory, at kT/h over the highest in free energy of the top and the two sides, with no tunnelling, diffusion or count of equivalent paths. Where two fragments meet, a constant is per site, and is to be multiplied by both coverages. The adsorbate's atoms vibrate harmonically on a rigid slab, with imaginary modes and those under 50 cm⁻¹ raised to that, which understates the entropy of what is loosely bound. They leave out the layer's own vibrations and the entropy of its arrangements.", "°C": [200, 300, 400], "forward": {"rev-vdW-DF2_zero_point_change_to_the_top_eV": -0.07, "rev-vdW-DF2_prefactor_over_the_top_at_300_°C_per_s": "6.7e+12", "log10_rate_constant_per_s": {"rev-vdW-DF2": [12.7, 12.8, 12.8], "r²SCAN+rVV10": [12.5, 12.6, 12.7], "optB88-vdW": [12.4, 12.5, 12.6], "RPBE": [12.2, 12.3, 12.4], "range": [0.5, 0.5, 0.4], "range_without_RPBE": [0.3, 0.3, 0.2]}}, "backward": {"rev-vdW-DF2_zero_point_change_to_the_top_eV": -0.11, "rev-vdW-DF2_prefactor_over_the_top_at_300_°C_per_s": "1.7e+13", "log10_rate_constant_per_s": {"rev-vdW-DF2": [-6.2, -2.8, -0.3], "r²SCAN+rVV10": [-8.3, -4.5, -1.8], "optB88-vdW": [-6.1, -2.7, -0.2], "RPBE": [-5.7, -2.3, 0.1], "range": [2.6, 2.2, 1.9], "range_without_RPBE": [2.2, 1.8, 1.6]}}, "from_the_gas": {"about": "Of an ideal gas that is trapped at every collision, and then either leaves or takes this step, on 15 sites a nm². It assumes a free way to where the path begins, which may be a ready hole in the layer, so the real chance may be orders of magnitude lower.", "collisions_per_site_and_s_at_10_Pa": [7100.0, 6500.0, 6000.0], "log10_chance_per_collision_if_the_way_in_is_free": {"rev-vdW-DF2": [0.0, 0.0, 0.0], "r²SCAN+rVV10": [0.0, 0.0, 0.0], "optB88-vdW": [0.0, 0.0, 0.0], "RPBE": [-5.6, -4.9, -4.4], "range": [5.6, 4.9, 4.4], "range_without_RPBE": [0.0, 0.0, 0.0]}}}, "in_rev-vdW-DF2": {"apart": {"HI*": "I to 1 Mo", "H*": "H to 2 Mo", "I*": "I to 2 Mo"}, "along_the_path": {"before": {"eV_against_the_top_on_the_structures_mesh": -0.08, "parting_I1–H2_Å": 1.7, "bonded": "I to 1 Mo"}, "top": {"eV_against_the_top_on_the_structures_mesh": 0.0, "parting_I1–H2_Å": 1.83, "bonded": "I to 1 Mo"}, "after": {"eV_against_the_top_on_the_structures_mesh": -1.56, "parting_I1–H2_Å": 3.01, "bonded": "I to 2 Mo; H to 3 Mo"}}, "at_the_top": {"bonds_to_the_slab_Å": {"I1–Mo(s)": [2.79]}, "own_bonds_Å": {"I1–H2": 1.83}, "bader_charge_e": -0.16, "bader_charges_e": {"I1": -0.11, "H2": -0.04}, "work_function_eV": {"the_layer_alone": 4.52, "with_it": 4.46}, "wavenumbers_cm-1": "493i 47 51 97 406 860", "to_the_nearest_spectators_Å": ["H2–I(l) 2.32", "I1–I(l) 3.98", "I1–I(l) 4.03"], "structure_Å": "I1 0.00 0.00 2.67; H2 -1.27 1.22 2.16; Mo(s) 0.65 0.03 -0.05; I(l) -2.92 2.83 2.45; I(l) 0.67 3.66 1.24; I(l) -3.26 -1.89 1.25"}}, "notes": ["On the clean face, the saddle's mode hardly changes the reacting I–H distance, so it's mainly another motion, such as a turn, a slide or an approach to the slab.", "In RPBE the reactant lies above the free molecule at this structure, so barriers and rates from that state mean little there."], "doubts": ["The barrier to getting through the layer from the gas has no estimate here, and may be what limits this step.", "Some of these results are doubtful; see the notes after them."], "notes_on_the_results": {"doubts": ["In rev-vdW-DF2 1 of 6 starts of HI* didn't stay as they were. The lowest of those became H* + I*, 0.00 eV below the given state, which may be short-lived."]}, "run_times": ["a search for a fragment's layers with the learned potential PET-MAD (78 atoms): 1,413 s on 16 vCPUs (AMD EPYC).", "anneals by molecular dynamics, and relaxations with a learned potential, and not DFT (73 atoms): 92 s on one shared H100.", "relaxations with a learned potential, and not DFT (73 atoms): 1 s on one shared H100.", "rev-vdW-DF2 relaxation of a slab in our DFT code, 4 runs (73 atoms): 122 to 233 s each on 16 vCPUs (AMD EPYC).", "rev-vdW-DF2 single point on a slab in our DFT code, with a search for lower electronic states, 3 runs (73 to 75 atoms): 36 to 488 s each on 16 vCPUs (AMD EPYC, Intel Xeon).", "a search for a fragment's poses with the learned potential PET-MAD (68 atoms): 79 s on 16 vCPUs (AMD EPYC).", "a search for a step's saddles with the learned potential PET-MAD, 3 runs (68 to 75 atoms): 481 to 1,331 s each on 16 vCPUs (AMD EPYC, Intel Xeon).", "a search for a fragment's poses among spectators with the learned potential PET-MAD (75 atoms): 163 s on 16 vCPUs (AMD EPYC).", "rev-vdW-DF2 search for a saddle and its ends in our DFT code, with the learned potential PET-MAD choosing the steps, 3 runs (75 atoms): 544 to 1,072 s each on 16 vCPUs (AMD EPYC, Intel Xeon).", "r²SCAN+rVV10 single point on a slab in our DFT code, with a search for lower electronic states, 2 runs (73 to 75 atoms): 146 to 234 s each on 16 vCPUs (AMD EPYC).", "optB88-vdW single point on a slab in our DFT code, with a search for lower electronic states, 2 runs (73 to 75 atoms): 87 s each on 16 vCPUs (AMD EPYC, Intel Xeon).", "RPBE single point on a slab in our DFT code, with a search for lower electronic states, 2 runs (73 to 75 atoms): 60 to 64 s each on 16 vCPUs (AMD EPYC, Intel Xeon).", "rev-vdW-DF2 force constants of an adsorbate by finite differences in our DFT code (75 atoms): 603 s on 16 vCPUs (Intel Xeon)."]}